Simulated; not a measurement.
{"formula": "YPtAl4", "space_group": "Cmcm", "property": "relaxed structure and formation energy", "method": {"name": "r²SCAN", "program": "dft", "known_error": "On alloys and other crystals with few anions or none in our tests, it missed measured formation enthalpies by 0.05 eV per atom and volumes by 1.5% on average. Its competing phases and elements may have used any of our builds. Put on one zero, their energies agreed within 0.13 meV per atom in nine of ten, but about one magnetic run in fifty ended in another state."}, "notes": ["A learned potential took the relaxation's first steps, and DFT finished it. No distortion of lower symmetry was looked for, except any that an order of spins or orbitals brings, so the crystal may be unstable against one.", "The values with spin–orbit coupling rest on a further run, with no atom moved. All the others leave it out.", "The hull is built from a list of measured and predicted phases of these elements, in the same method. Most of those were relaxed by a learned potential and then loosely by DFT, which in a few left the potential's cell as it was.", "In our tests the cohesive energies of 22 transition metals missed by 0.4 eV per atom on average, and a compound carries its elements' errors in proportion.", "The states at the Fermi level are averaged over about 0.1 eV.", "A label such as Al1 counts that element's sites, in the structure's order.", "The formation energy is relative to hcp Y (ferromagnetic in r²SCAN, unlike the real metal; the moments lower that metal by about 40 meV per Y atom), fcc Pt and fcc Al.", "Our list of phases has no other structure of this formula, so none was compared."], "values": {"formation_energy_eV_per_atom": -0.787, "energy_above_hull_meV_per_atom": 60, "cohesive_energy_eV_per_atom": 4.81, "band_gap_eV": 0.0, "states_at_fermi_level_per_eV_per_atom": 0.31, "unenhanced_sommerfeld_coefficient_mJ_per_K2_per_mol_of_atoms": 0.74, "density_g_per_cm3": 5.92, "volume_Å3_per_atom": 18.33, "magnetic_order": "none", "formation_energy_with_spin_orbit_eV_per_atom": -0.783, "band_gap_with_spin_orbit_eV": 0.0, "states_at_fermi_level_with_spin_orbit_per_eV_per_atom": 0.32, "dimensions_of_bonding": 3, "is_polar": false, "nearest_neighbours_Å": {"Pt–Al": 2.43, "Al–Al": 2.68, "Y–Al": 2.93}, "neighbours": {"Y": "13 Al at 2.93 to 3.48 Å and 2 Pt at 3.20 Å", "Pt": "7 Al (1 at 2.43, 2 at 2.50 and 4 at 2.56 Å) and 2 Y at 3.20 Å", "Al1": "6 Al (2 at 2.88 and 4 at 2.89 Å) and 4 Y at 3.27 Å", "Al2": "1 Pt at 2.43 Å, 8 Al (4 at 2.89 and 4 at 3.05 Å) and 3 Y (1 at 2.93 and 2 at 3.48 Å) [distorted cuboctahedron]", "Al3": "3 Pt (1 at 2.50 and 2 at 2.56 Å), 6 Al at 2.68 to 3.05 Å and 3 Y (2 at 3.09 and 1 at 3.35 Å)"}, "lowest_mixture_of_other_formulas": [{"formula": "Y4Pt9Al24", "space_group": "P-1", "share_of_atoms": 0.685, "formation_energy_eV_per_atom": -0.993, "structure_is_by_analogy": true}, {"formula": "YAl2", "space_group": "Fd-3m", "share_of_atoms": 0.167, "formation_energy_eV_per_atom": -0.581, "structure_is_from": "the Materials Project"}, {"formula": "YAl3", "space_group": "P6_3/mmc", "share_of_atoms": 0.148, "formation_energy_eV_per_atom": -0.468, "structure_is_from": "the Materials Project"}], "energy_above_that_mixture_meV_per_atom": 60}, "structure": {"cell": {"a": 4.174, "b": 15.565, "c": 6.773}, "sites": [["Y", "4c", 0, 0.3807, 0.25], ["Pt", "4c", 0, 0.7249, 0.25], ["Al", "4a", 0, 0, 0], ["Al", "4c", 0, 0.569, 0.25], ["Al", "8f", 0, 0.1836, 0.0525]], "relaxed_in": "r²SCAN", "before_relaxation": {"source": "a calculated one from the Alexandria database", "space_group": "Cmcm", "cell": {"a": 4.206, "b": 15.647, "c": 6.772}, "sites": [["Y", "4c", 0, 0.3808, 0.25], ["Pt", "4c", 0, 0.7239, 0.25], ["Al", "4a", 0, 0, 0], ["Al", "4c", 0, 0.5676, 0.25], ["Al", "8f", 0, 0.1829, 0.0517]]}}, "notes_on_the_results": {"notes": ["The relaxed crystal is itself among the listed phases, one built by analogy with a form of YNiAl₄.", "No lower state came from starting with parallel or opposed spins."]}, "run_times": {"relaxation_and_ground_state": ["The learned potential PET-MAD, first guess at the structure, which DFT may not use (12 atoms): 11 s on 4 vCPUs (AMD EPYC).", "r²SCAN single point, 8 runs (12 atoms): from 8 s (160 k-points, light settings) to 23 s (160 k-points, spin-polarised, light settings) on 4 vCPUs (AMD EPYC), summing to 2.0 min.", "r²SCAN single point, 4 runs (24 atoms, spin-polarised, light settings): from 14 s (80 k-points) to 19 s (96 k-points) on 16 vCPUs (AMD EPYC), summing to 63 s.", "r²SCAN relaxation, 2 runs (12 atoms): 7 s (162 k-points, 5 steps) and 12 s (384 k-points, 4 steps) on 16 vCPUs (AMD EPYC).", "r²SCAN single point with band energies (12 atoms, 240 k-points, bands at 217 k-points): 9 s on 16 vCPUs (AMD EPYC).", "r²SCAN single point with density of states (12 atoms, 135 k-points, 1,080-point k-mesh for the density of states): 9 s on 16 vCPUs (AMD EPYC).", "r²SCAN+SOC single point with density of states (12 atoms, 135 k-points, 1,080-point k-mesh for the density of states): 22 s on 16 vCPUs (AMD EPYC).", "Together these used 41 vCPU-minutes."]}}